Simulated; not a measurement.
{"formula": "Zr5Si2Te", "space_group": "I4/mcm", "property": "relaxed structure and formation energy", "method": {"name": "r²SCAN", "program": "dft", "known_error": "On alloys and other crystals with few anions or none in our tests, it missed measured formation enthalpies by 0.05 eV per atom and volumes by 1.5% on average. Its competing phases and elements may have used any of our builds. Put on one zero, their energies agreed within 0.13 meV per atom in nine of ten, but about one magnetic run in fifty ended in another state."}, "notes": ["A learned potential took the relaxation's first steps, and DFT finished it. No distortion of lower symmetry was looked for, except any that an order of spins or orbitals brings, so the crystal may be unstable against one.", "The values with spin–orbit coupling rest on a further run, with no atom moved. All the others leave it out.", "The hull is built from a list of measured and predicted phases of these elements, in the same method. Most of those were relaxed by a learned potential and then loosely by DFT, which in a few left the potential's cell as it was.", "In our tests the cohesive energies of 22 transition metals missed by 0.4 eV per atom on average, and a compound carries its elements' errors in proportion.", "The states at the Fermi level are averaged over about 0.1 eV.", "A label such as Zr1 counts that element's sites, in the structure's order.", "Our list of phases has no other structure of this formula, so none was compared."], "structure": {"cell": {"a": 7.035, "c": 12.981}, "sites": [["Zr", "4c", 0, 0, 0], ["Zr", "16l", 0.1649, 0.6649, 0.141], ["Si", "8h", 0.3712, 0.8712, 0], ["Te", "4a", 0, 0, 0.25]], "relaxed_in": "r²SCAN", "before_relaxation": {"source": "a guess, made by putting other elements into another crystal's structure, and relaxing or resizing it with learned potentials", "space_group": "I4/mcm", "cell": {"a": 7.078, "c": 12.9}, "sites": [["Zr", "4c", 0, 0, 0], ["Zr", "16l", 0.1656, 0.6656, 0.1412], ["Si", "8h", 0.3714, 0.8714, 0], ["Te", "4a", 0, 0, 0.25]]}}, "values": {"formation_energy_eV_per_atom": -0.912, "energy_above_hull_meV_per_atom": 0, "cohesive_energy_eV_per_atom": 5.92, "band_gap_eV": 0.0, "states_at_fermi_level_per_eV_per_atom": 0.65, "unenhanced_sommerfeld_coefficient_mJ_per_K2_per_mol_of_atoms": 1.54, "density_g_per_cm3": 6.62, "volume_Å3_per_atom": 20.08, "magnetic_order": "none", "formation_energy_with_spin_orbit_eV_per_atom": -0.91, "band_gap_with_spin_orbit_eV": 0.0, "states_at_fermi_level_with_spin_orbit_per_eV_per_atom": 0.65, "dimensions_of_bonding": 3, "is_polar": false, "nearest_neighbours_Å": {"Si–Si": 2.56, "Zr–Si": 2.75, "Zr–Te": 2.98}, "neighbours": {"Zr1": "4 Si at 2.76 Å, 8 Zr at 3.20 Å and 2 Te at 3.25 Å", "Zr2": "3 Si (1 at 2.75 and 2 at 2.77 Å), 2 Te at 2.98 Å and 11 Zr at 3.20 to 3.72 Å", "Si": "1 Si at 2.56 Å and 8 Zr (2 at 2.75, 2 at 2.76 and 4 at 2.77 Å)", "Te": "10 Zr (8 at 2.98 and 2 at 3.25 Å)"}, "lowest_mixture_of_other_formulas": [{"formula": "Zr2Si", "space_group": "I4/mcm", "share_of_atoms": 0.625, "formation_energy_eV_per_atom": -0.827, "structure_is_from": "the Materials Project"}, {"formula": "Zr5Te4", "space_group": "I4/m", "share_of_atoms": 0.188, "formation_energy_eV_per_atom": -0.961, "structure_is_from": "the Materials Project"}, {"formula": "Zr5Si2Te2", "space_group": "Cmce", "share_of_atoms": 0.188, "formation_energy_eV_per_atom": -0.979, "structure_is_from": "Alexandria"}], "energy_above_that_mixture_meV_per_atom": -31}, "notes_on_the_results": {"notes": ["The formation energy is relative to ω-Zr (lower in r²SCAN than its usual form), diamond Si and trigonal Te.", "The relaxed crystal is itself among the listed phases, one built by analogy with a form of Zr₅Si₂Bi.", "No lower state came from starting with parallel or opposed spins."]}, "run_times": {"relaxation_and_ground_state": ["The learned potential PET-MAD, first guess at the structure, which DFT may not use (16 atoms): 10 s on 4 vCPUs (AMD EPYC).", "r²SCAN single point, 7 runs (16 atoms): from 13 s (5×5×5 k-mesh, light settings) to 26 s (288 k-points) on 4 vCPUs (AMD EPYC), summing to 2.6 min.", "r²SCAN single point, 4 runs (16 atoms, 5×5×5 k-mesh, spin-polarised, light settings): 13 to 21 s each on 16 vCPUs (AMD EPYC), summing to 64 s.", "r²SCAN relaxation (16 atoms, 147 k-points, 5 steps): 10 s on 16 vCPUs (AMD EPYC).", "r²SCAN single point with band energies (16 atoms, 147 k-points, bands at 90 k-points): 8 s on 16 vCPUs (AMD EPYC).", "r²SCAN single point with density of states (16 atoms, 75 k-points, 600-point k-mesh for the density of states): 11 s on 16 vCPUs (AMD EPYC).", "r²SCAN+SOC single point with density of states (16 atoms, 75 k-points, 600-point k-mesh for the density of states): 28 s on 16 vCPUs (AMD EPYC).", "Together these used 44 vCPU-minutes."]}}